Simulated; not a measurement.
{"formula": "AgNiS4", "space_group": "P2/c", "property": "optical response and colour of a metal", "method": {"name": "r²SCAN", "program": "dft", "known_error": "In our tests on 21 metals, its reflectance near 633 nm missed the measured one by 4 percentage points in the median, but by 19 to 28 in copper, TiN and AuAl₂, and in an earlier test by 38 in VN."}, "notes": ["The spectrum is that of independent particles, without local fields or spin–orbit coupling. The free electrons' damping isn't calculated, but taken as 0.1 eV. The transitions between bands are smeared by 0.1 eV, and their lifetimes, which would smooth peaks and dips, are left out.", "A reflectance is a flat surface's at normal incidence, and the colour is that of its mirror reflection in daylight. They and ε are means over polarisations. The film is free-standing and has that mean ε, and the sunlight is AM1.5G. The sphere is far smaller than the wavelength, and a value for a range is a mean over photon energy. The dip is the lowest clear local minimum from 390 to 750 nm, and its place is only rough.", "The lowest plasmon is taken as the first energy at which ε₁ rises through zero with an ε₂ under 2, or under 5 if that zero is sharp. The strongest peak of energy loss can lie far higher. Over 8 eV ε₁ often grazes zero, so the plasmon can be many eV wide, and another zero could have counted. Its energy hasn't been tested against measurement."], "structure": {"cell": {"a": 7.715, "b": 3.974, "c": 8.444, "beta": 119.4}, "sites": [["Ag", "2e", 0, 0.0482, 0.25], ["Ni", "2b", 0.5, 0.5, 0], ["S", "4g", 0.2405, 0.4193, 0.7314], ["S", "4g", 0.3065, 0.171, 0.5518]], "relaxed_in": "r²SCAN", "starting_structure": "a calculated one from the Alexandria database"}, "values": {"unscreened_plasma_energy_of_free_electrons_eV": 2.32, "least_unscreened_plasma_energy_over_polarisations_eV": 1.67, "polarisation_of_plasmon_and_onset": "in the direction in which the crystal conducts best", "lowest_plasmon_eV": 18.91, "interband_onset_eV": null, "reflectance_percent": {"450 nm": 29, "550 nm": 31, "633 nm": 33, "650 nm": 33}, "permittivity_at_633_nm": {"ε1": 5.3, "ε2": 9.3}, "dip_in_reflectance": {"wavelength_nm": 500, "reflectance_percent": 26}, "interband_ε2": {"0.5 eV": 20, "0.75 eV": 7.1, "1 eV": 4.5, "1.25 eV": 4.8, "1.5 eV": 8.4, "2 eV": 8.9, "3 eV": 8.7, "5 eV": 5.2}, "colour_CIELAB": {"L*": 62, "a*": 4, "b*": 2, "C*": 5}, "sunlight_absorbed_by_an_opaque_piece_percent": 66, "daylight_through_a_10_nm_film_percent": 48, "width_of_hyperbolic_range_eV": 0.0, "absorption_of_a_small_sphere_in_water_um2_per_um3": {"400 to 700 nm": 14, "700 to 1350 nm": 8.3}, "mean_interband_ε2_from_800_to_2500_nm": 7.4}, "ground_state": {"method": "r²SCAN", "program": "dft", "energy_above_hull_meV_per_atom": 124, "magnetic_order": "none"}, "notes_on_the_results": {"notes": ["The free electrons' plasma energy is 2.32 eV (2.9 at 24° from a, 2.3 at 53° from c and 1.7 along b). The plasmon is given for light polarised in the direction in which the crystal conducts best. That polarisation's ε₁ first rises through zero at 0.94 eV, but with an ε₂ of 6.2 that is too damped to count as a plasmon. The lowest zero that is sharp, or has little loss, is the plasmon at 18.91 eV.", "Up to 8 eV, the mean ε₂ of the transitions between bands has local peaks of 9.1 at 1.9 eV and 8.7 at 3.0 eV. For light polarised in the direction in which the crystal conducts best, the ε₂ of the transitions between bands is already over 1 at 0.3 eV, the lowest energy that is looked at, so no onset is given. A clear window, in which it stays under 1 just above the plasmon, is looked for only where the plasmon lies under 5 eV.", "At 633 nm, by axis, ε is 3.5 + 8.5i at 42° from a, 4.8 + 4.4i along b and 7.7 + 15i at 13° from c. Depending on the polarisation, the reflectance runs from 22 to 44%, a contrast of 22 points.", "Between 0.5 and 5 eV, a small sphere of it in water absorbs with its most prominent peak at 0.90 eV, where its cross-section for each volume is 15 μm² per μm³ and ε is −3.0 + 5.2i for the polarisation that absorbs most. By 5 eV that cross-section has risen further, to 47. The sphere's plasmon needs ε₁ near −3.5 and a small ε₂.", "From 4.53 eV to 5.29 eV, ε₁ is negative for one polarisation and positive for another, and that is the widest of several such stretches. But to count as hyperbolic it has to be larger in size than ε₂ in both, and no such range is 0.05 eV wide. Within that stretch it comes nearest at 4.76 eV, where ε is −2.2 + 7.4i at 24° from c and 3.5 + 4.3i along b."]}, "run_times": {"this_property": ["r²SCAN single point with independent-particle optics (12 atoms, 270 k-points, 138 bands, k·p interpolation between the k-points): 46 s on 16 vCPUs (AMD EPYC)."]}}